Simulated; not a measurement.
{"formula": "HfNi4Rh", "space_group": "F-43m", "property": "Bader charges", "method": {"name": "r²SCAN, with Bader's analysis of the density", "program": "our DFT code", "known_error": "In our tests on over 100 crystals, our DFT code's and VASP's mean charges of an element differed by 0.01 e in the median, and by about 0.3 e at most, in perchlorates, where our DFT code's match a calculation with all the electrons."}, "notes": ["A Bader charge is not an oxidation state: in a salt it's usually smaller, and in an alloy it also counts how the atoms share the space.", "Our own script averages the atoms' charges, and gives any maximum of the density on a bond between two like atoms of a non-metal or metalloid to those atoms.", "Electrons between the atoms, as in an electride, count as an atom's unless the density has a maximum there.", "The values leave out spin–orbit coupling.", "The remaining notes are on the crystal's structure and ground state.", "The magnetic orders were compared without spin–orbit coupling, which is strong on Rh, and can change which is lowest."], "caution": "The crystal's structure or ground state is in some doubt; see the notes after the results.", "structure": {"cell": {"a": 6.685}, "sites": [["Hf", "4a", 0, 0, 0], ["Ni", "16e", 0.6236, 0.6236, 0.6236], ["Rh", "4c", 0.25, 0.25, 0.25]], "relaxed_in": "r²SCAN", "starting_structure": "a calculated one from the Alexandria database"}, "values": {"mean_charges_e": {"Hf": 1.78, "Ni": -0.29, "Rh": -0.61}, "mean_basin_volumes_Å3": {"Hf": 12.2, "Ni": 11.4, "Rh": 16.9}}, "ground_state": {"method": "r²SCAN", "program": "our DFT code", "energy_above_hull_meV_per_atom": 11, "magnetic_order": "ferromagnetic"}, "notes_on_the_results": {"notes": ["The remaining notes are on the crystal's structure and ground state.", "DFT often gives a metal weak moments that the real one lacks, so this one's may not be real."]}, "run_times": {"this_property": ["Our DFT code, r²SCAN single point with Bader charges (6 atoms, 12×12×12 k-mesh, spin-polarised): 68 s on 4 vCPUs (Intel Xeon)."]}}